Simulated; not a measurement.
{"formula": "Ac2MgVO6", "space_group": "R-3", "property": "orbital make-up of the electronic states", "method": {"name": "r²SCAN+U (U = 1 eV on V), with Löwdin's projections of the states", "program": "our DFT code", "known_error": "In our tests on eleven compounds of Cr to Ni, VASP's U, which acts on other orbitals than our DFT code's, gave the d states 1 to 9 points more of the valence edge, in one made the lowest empty state another band's, and moved the d states' centre up by up to 0.4 eV and the anion's p down by up to 0.6 in the five where those were compared, while another choice of orbitals often changes a share by 10 to 60% of itself."}, "notes": ["Our DFT code projects the states on free atoms' orbitals, made orthogonal by Löwdin's method, and our own script averages over energy, so counts and shares are approximate.", "A shell's centre is the mean energy of the middle 80% of its filled states, over all its element's atoms, and its marks are the means around their 10% and 90% points. Its count includes its share of the bonds, so a formally empty shell has one too.", "What a shell has below the lowest energy that is counted, as in the 2s bands of N, O and F, is left out, so its count can be short.", "Energies are from the valence-band top, and states are counted down to −12 eV. A shell may have gaps between its marks, so its centre is a mean and needn't be a level. Weight in a distant band can pull a mark far out, and the centre too.", "The U lowers the filled states of the shell that it acts on and raises the empty ones, so these figures depend on its size.", "The shares of the highest filled and the lowest empty state are means over any states that are degenerate with them. Those within 0.3 eV can differ, since a flatter band nearby can outweigh that state.", "The rest of the states lies in shells that aren't named, such as most elements' outer s, or in no orbital, as between the atoms. Most metals' empty p shells aren't projected on, so their neighbours' counts and shares take in part of that weight.", "The d shell of Ac is wide enough to take in part of the neighbours' states, so its weight in the filled states can be too high.", "The f shell of Ac is empty in the free atom, so its count is mixed in from other states, and its weight in the filled states depends much on the projection.", "The values leave out spin–orbit coupling.", "The remaining notes are on the crystal's structure and ground state.", "r²SCAN+U can choose the wrong magnetic order, or give one to a crystal that really has none.", "A U can give moments to a compound with one d electron that really has none, as it does the metal SrVO₃, and VO₂, whose ions really pair."], "caution": "The crystal's structure or ground state is in some doubt; see the notes after the results.", "values": {"filled_shells": {"Ac 6d": {"electrons_per_atom": 1.1, "centre_eV": -3.97, "lower_mark_eV": -5.4, "upper_mark_eV": -2.3}, "Ac 5f": {"electrons_per_atom": 0.4, "centre_eV": -3.49, "lower_mark_eV": -5.5, "upper_mark_eV": -2.1}, "V 3d": {"electrons_per_atom": 2.9, "centre_eV": -3.66, "lower_mark_eV": -5.4, "upper_mark_eV": 0.0}, "O 2p": {"electrons_per_atom": 4.9, "centre_eV": -3.41, "lower_mark_eV": -5.2, "upper_mark_eV": -1.9}}, "shares_within_0.3_eV_of_the_valence_band_top_percent": {"V 3d": 66, "O 2p": 27, "Ac 6d": 4, "Ac 5f": 1, "the rest": 2}, "shares_within_0.3_eV_of_the_conduction_band_bottom_percent": {"V 3d": 76, "O 2p": 18, "Ac 6d": 3, "Ac 5f": 1, "the rest": 2}, "shares_of_the_highest_filled_state_percent": {"V 3d": 66, "O 2p": 27, "Ac 6d": 4, "Ac 5f": 1, "the rest": 1}, "shares_of_the_lowest_empty_state_percent": {"V 3d": 76, "O 2p": 17, "Ac 6d": 4, "Ac 5f": 1, "the rest": 2}, "other_spins_edge_below_the_valence_band_top_eV": 1.48, "other_spins_edge_above_the_conduction_band_bottom_eV": 0.66, "top_and_bottom_have_opposite_spins": false}, "structure": {"cell": {"a": 5.641, "c": 13.565}, "sites": [["Mg", "3a", 0, 0, 0], ["Ac", "6c", 0, 0, 0.2503], ["V", "3b", 0, 0, 0.5], ["O", "18f", 0.0092, 0.4641, 0.247]], "relaxed_in": "r²SCAN+U (U = 1 eV on V)", "starting_structure": "a calculated one, made by putting other elements into a structure from the Materials Project or the Crystallography Open Database and relaxing it with the learned potential PET-OMat"}, "ground_state": {"method": "r²SCAN+U", "program": "our DFT code", "energy_above_hull_meV_per_atom": 0, "magnetic_order": "ferromagnetic"}, "notes_on_the_results": {"notes": ["The remaining notes are on the crystal's structure and ground state.", "The electrons with a U may settle in several states, and this is the lowest that a search found in this cell."]}, "run_times": {"this_property": ["Our DFT code, r²SCAN+U single point with density of states (10 atoms, 6×6×6 k-mesh, 12×12×12 k-mesh for the density of states, spin-polarised): 62 s on 16 vCPUs (Intel Xeon)."]}}